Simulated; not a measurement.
{"formula": "Tl2NiTiO6", "space_group": "C2/m", "property": "relaxed structure and formation energy", "method": {"name": "r²SCAN+U (U = 2.4 eV on Ni and 1.4 eV on Ti)", "program": "our DFT code", "known_error": "On oxides and halides with a U in our tests, it missed measured formation enthalpies by 0.03 eV per atom and volumes by 1% on average. Its competing phases and elements may have used any of our builds. Put on one zero, their energies agreed within 0.13 meV per atom in nine of ten, but about one magnetic run in fifty ended in another state."}, "notes": ["A learned potential took the relaxation's first steps, and DFT finished it. No distortion of lower symmetry was looked for, except any that an order of spins or orbitals brings, so the crystal may be unstable against one.", "The values with spin–orbit coupling rest on a further run, with no atom moved and the spins started along c. All the others leave it out. In our tests on six compounds, our DFT code and VASP differed by 0.01 eV per atom on average in the coupling's effect on the formation energy.", "The hull is built from a list of measured and predicted phases of these elements, in the same method. Most of those were relaxed by a learned potential and then loosely by DFT, which in a few left the potential's cell as it was.", "The energies of the metals with a U, and of O₂, F₂ and Cl₂, each have a shift that is fitted to measured formation enthalpies.", "A label such as O1 counts that element's sites, in the structure's order.", "The formation energy is relative to hcp Tl, Ni's fitted energy, Ti's fitted energy and O₂'s fitted energy.", "Its gap is called direct or indirect in the zone of the magnetic cell, which is twice as large as the crystal's primitive cell and folds its bands.", "In our tests on oxides of divalent Mn or Ni, the gap in r²SCAN with a U was mostly too narrow, by up to 1.8 eV.", "r²SCAN+U can choose the wrong magnetic order, or give one to a crystal that really has none."], "structure": {"cell": {"a": 9.496, "b": 5.526, "c": 5.32, "beta": 124.05}, "sites": [["Tl", "4i", 0.2474, 0, 0.7214], ["Ni", "2a", 0, 0, 0], ["Ti", "2d", 0, 0.5, 0.5], ["O", "4i", 0.2616, 0, 0.13], ["O", "8j", 0.0696, 0.2528, 0.326]], "relaxed_in": "r²SCAN+U (U = 2.4 eV on Ni and 1.4 eV on Ti)", "before_relaxation": {"source": "a calculated one from the Alexandria database", "space_group": "C2", "cell": {"a": 9.624, "b": 5.591, "c": 5.368, "beta": 123.81}, "sites": [["Tl", "4c", 0.2472, 0, 0.7221], ["Ni", "2a", 0, 0.0179, 0], ["Ti", "2b", 0, 0.5117, 0.5], ["O", "4c", 0.0632, 0.2719, 0.3239], ["O", "4c", 0.0744, 0.7658, 0.3247], ["O", "4c", 0.2356, 0.5471, 0.8672]]}}, "values": {"formation_energy_eV_per_atom": -1.616, "energy_above_hull_meV_per_atom": 64, "band_gap_eV": 0.83, "gap_is_direct": false, "least_direct_gap_eV": 0.94, "density_g_per_cm3": 8.78, "volume_Å3_per_atom": 11.57, "magnetic_order": "antiferromagnetic", "kind_of_order_is_decided_in_this_method": true, "net_moment_μB_per_formula_unit": 0.0, "formation_energy_with_spin_orbit_eV_per_atom": -1.598, "band_gap_with_spin_orbit_eV": 0.85, "dimensions_of_bonding": 3, "is_polar": false, "nearest_neighbours_Å": {"Ti–O": 1.96, "Ni–O": 2.03, "Tl–O": 2.1}, "neighbours": {"Tl": "7 O (5 at 2.10 to 2.33 and 2 at 2.89 Å) [distorted TlO₅ square pyramid; 5 more O at 3.20 to 3.25 Å]", "Ni": "6 O (4 at 2.03 and 2 at 2.17 Å) [NiO₆ octahedron]", "Ti": "6 O (4 at 1.96 and 2 at 2.00 Å) [TiO₆ octahedron]", "O1": "1 Ti at 2.00 Å, 3 Tl (1 at 2.10 and 2 at 2.89 Å) and 1 Ni at 2.17 Å", "O2": "1 Ti at 1.96 Å, 1 Ni at 2.03 Å (Ti–O–Ni 148°) and 2 Tl at 2.29 and 2.33 Å"}, "shortest_distances_of_other_pairs_Å": {"Tl–Ni": 3.19, "Tl–Ti": 3.21, "Tl–Tl": 3.65, "Ni–Ti": 3.84}, "lowest_mixture_of_other_formulas": [{"formula": "Tl2TiO5", "space_group": "Pnma", "share_of_atoms": 0.8, "formation_energy_eV_per_atom": -1.792, "structure_is_from": "Alexandria"}, {"formula": "NiO", "space_group": "Fm-3m", "share_of_atoms": 0.2, "formation_energy_eV_per_atom": -1.234, "structure_is_from": "the Materials Project"}], "energy_above_that_mixture_meV_per_atom": 64}, "notes_on_the_results": {"notes": ["The crystal's relaxation began in space group C2 with 10 atoms in the primitive cell, and ended within 0.03 Å of the higher symmetry of space group C2/m.", "Through its 7 O, Tl shares edges with 4 Tl, 3 Ni and 3 Ti, and corners with 2 Tl, 1 Ni and 1 Ti. Through its 6 O, Ni shares edges with 6 Tl, and corners with 2 Tl and 6 Ti. Through its 6 O, Ti shares edges with 6 Tl, and corners with 2 Tl and 6 Ni.", "Another structure of this formula, one from Alexandria in space group C2, is level with the crystal, and has nearly the same volume.", "Occupations of the d shells' natural orbitals, out of 1 for each spin, with U = 2.4 eV on Ni and 1.4 eV on Ti: Ni, majority 1.00 × 2, 0.99 × 3 and minority 1.00, 0.99 × 2, 0.16, 0.12; Ti, 0.30, 0.29, 0.17, 0.15 × 2 in both spins."]}, "run_times": {"relaxation_and_ground_state": ["The learned potential PET-OMat, first guess at the structure, which DFT may not use (10 atoms): 15 s on 4 vCPUs (Intel Xeon).", "Our DFT code, r²SCAN+U single point, 8 runs (10 atoms): from 15 s (162 k-points, light settings) to 32 s (384 k-points, spin-polarised) on 4 vCPUs, summing to 3.1 min.", "Our DFT code, r²SCAN+U single point, 5 runs (20 atoms, spin-polarised, light settings): from 17 s (81 k-points) to 31 s (108 k-points) on 16 vCPUs (Intel Xeon), summing to 1.9 min.", "Our DFT code, r²SCAN+U relaxation, 2 runs (10 atoms, spin-polarised): 54 s (384 k-points, 2 steps) and 73 s (162 k-points, 14 steps) on 4 vCPUs.", "Our DFT code, r²SCAN+U relaxation, 4 runs (spin-polarised): from 19 s (10 atoms, 7×7×7 k-mesh, 2 steps) to 60 s (20 atoms, 81 k-points, 11 steps) on 16 vCPUs (AMD EPYC), summing to 2.2 min.", "Our DFT code, r²SCAN+U single point with band energies, 2 runs (20 atoms, spin-polarised): 36 s (63 k-points, bands at 12 k-points) and 4.1 min (192 k-points, bands at 161 k-points) on 4 vCPUs (Intel Xeon 6975P-C).", "Our DFT code, r²SCAN+U single point with band energies (20 atoms, 192 k-points, bands at 10 k-points, spin-polarised): 31 s on 16 vCPUs (AMD EPYC).", "Our DFT code, r²SCAN+U+SOC single point with band energies (20 atoms, 63 k-points, bands at 12 k-points): 2.1 min on 4 vCPUs (Intel Xeon Platinum 8488C).", "Together these used 2.1 vCPU-hours."]}}